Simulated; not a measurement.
{"formula": "NiPdSi2", "space_group": "P2_1/m", "property": "surface energy and work function", "of": {"face": "(0 1 1)", "termination": "2 Si, with NiPd at 0.80 Å beneath it as cut"}, "method": {"name": "r²SCAN on a slab", "program": "dft", "known_error": "In our r²SCAN tests, work functions were 0.2 eV too low on average and up to 0.7 (37 faces of 16 crystals), and five elements' mean surface energies within 21% of measurement; compounds' are untested."}, "notes": ["The slab has no spin, so any moment that Ni would take up at the face is left out.", "The surface stress is rough: in our test on one face of a metal, it went from 0.8 to 1.9 N/m with the mesh and the thickness.", "The cut breaks 11.0 Ni–Si (2.35 to 2.39 Å), 11.0 Pd–Si (2.43 to 2.58 Å), 2.8 Ni–Ni (2.81 Å), 2.8 Pd–Pd (2.86 Å) and 2.8 Si–Si (2.59 Å) bonds per nm², for the two new faces together.", "The slab is bare and stoichiometric. A learned potential (PET-OMat) chose its cut and starting positions, from which r²SCAN relaxed it. A reconstruction may have been missed, and no other thickness was tried."], "caution": "The crystal's structure or ground state is in some doubt; see the notes after the results.", "structure": {"cell": {"a": 5.359, "b": 3.41, "c": 5.86, "beta": 90.45}, "sites": [["Ni", "2e", 0.0071, 0.25, 0.3098], ["Pd", "2e", 0.5031, 0.25, 0.1958], ["Si", "2e", 0.1587, 0.25, 0.9208], ["Si", "2e", 0.704, 0.25, 0.578]], "relaxed_in": "r²SCAN", "starting_structure": "an ordered model of a disordered alloy, made by putting other elements into a structure from the Materials Project or the Crystallography Open Database and relaxing it with the learned potential PET-OMat", "slab": {"atoms": 32, "thickness_A": 11.8, "surface_cell": {"a": 5.36, "b": 6.78, "gamma": 90.4}}}, "values": {"surface_energy_J_per_m2": 1.42, "work_function_eV": 4.76, "tensile_surface_stress_averaged_over_directions_N_per_m": -0.4, "outer_atoms_move_out_from_slab_middle_A": {"Si": -0.18}}, "ground_state": {"method": "r²SCAN", "program": "dft", "energy_above_hull_meV_per_atom": 38, "magnetic_order": "none"}, "notes_on_the_results": {"notes": ["The remaining notes are on the crystal's structure and ground state.", "Another structure of this formula, one from the Materials Project in space group Pmc2_1, lies 9 meV per atom below the crystal."]}, "run_times": {"this_property": ["The learned potential PET-OMat, first guess at the structure, which DFT may not use (8 atoms): 8 s on 4 vCPUs (Intel Xeon).", "The learned potential PET-OMat, screening and relaxations of candidate slabs, 3 runs (at most 112 atoms): from 52 s (1 face) to 3.6 min (14 faces) on 16 vCPUs, summing to 5.3 min.", "r²SCAN relaxation in a fixed cell, 4 runs (cell with vacuum): from 21 s (24 atoms, 55 k-points, 4 steps) to 2.3 min (48 atoms, 42 k-points, 6 steps) on 16 vCPUs (AMD EPYC), summing to 3.7 min.", "r²SCAN single point, 7 runs: from 14 s (8 atoms, 1,904 k-points) to 2.6 min (48 atoms, 88 k-points, cell with vacuum) on 16 vCPUs (AMD EPYC), summing to 5.4 min.", "Together these used 3.9 vCPU-hours.", "These runs were for 4 cuts of its faces together."]}}